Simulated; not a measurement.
{"formula": "Sr2SiS4", "space_group": "Pnma", "property": "refractive index and optical absorption", "method": {"name": "r²SCAN+rVV10 by independent particles, moved to HSE06's gap, without excitons, local fields, phonons or spin–orbit coupling", "program": "dft", "known_error": "In our tests on 54 crystals with direct gaps over 1.2 eV, it missed the refractive index measured below the gap by 3% on average, while Abbe numbers were about a quarter too high, and absorption near the edge was often only half the measured."}, "notes": ["Coordinates of k are in the reciprocal axes of the conventional cell.", "The remaining notes are on the crystal's structure and ground state.", "The gap in r²SCAN+rVV10 is typically 20 to 30% too narrow, by our tests."], "caution": "The crystal's structure or ground state is in some doubt; see the notes after the results.", "structure": {"cell": {"a": 13.947, "b": 8.709, "c": 6.367}, "sites": [["Sr", "4a", 0, 0, 0], ["Sr", "4c", 0.2228, 0.25, 0.4723], ["Si", "4c", 0.4037, 0.25, 0.9065], ["S", "4c", 0.0467, 0.25, 0.7162], ["S", "4c", 0.4093, 0.25, 0.2388], ["S", "8d", 0.1696, 0.5553, 0.2801]], "relaxed_in": "r²SCAN+rVV10", "starting_structure": "a guess, made by putting other elements into another crystal's structure, and relaxing or resizing it with learned potentials"}, "values": {"refractive_index_at_long_wavelengths": 2.0, "electronic_permittivity": 4.01, "refractive_index_at_589_nm": 2.06, "refractive_index_at_589_nm_by_polarisation": {"along a": 2.06, "along b": 2.06, "along c": 2.07}, "birefringence_at_long_wavelengths": 0.015, "birefringence_at_589_nm": 0.015, "abbe_number": 24, "onset_of_direct_absorption_at_1_per_μm_eV": 4.39, "onset_above_band_gap_eV": 0.24, "onset_of_direct_absorption_at_10_per_μm_eV": 4.99, "direct_absorption_at_589_nm_per_μm": 0, "efficiency_of_an_ideal_solar_cell_0.5_μm_thick_by_direct_absorption_percent": 0.0}, "ground_state": {"method": "r²SCAN+rVV10", "program": "dft", "energy_above_hull_meV_per_atom": 44, "magnetic_order": "none"}, "notes_on_the_results": {"notes": ["Every transition is moved up by 0.73 eV, which makes the least direct gap 4.16 eV, as in HSE06. That is also its band gap, to within 0.02 eV.", "The transition across r²SCAN+rVV10's least direct gap, at a point near k = (0, 0, 0.46), is weak: its Kane energy 2|p|²/m is 0.10 eV, as a mean over polarisations (0.00 along a, 0.31 along b and 0.00 along c). That is summed over the 2 transitions within about 0.03 eV of the lowest. The first transition at that point whose mean Kane energy is 1 eV or more lies 0.82 eV higher.", "Some polarisation reaches 1 per μm at 4.20 eV, and at 4.67 eV all of them do, a spread of 0.47 eV. By axis, it is first reached at 4.63 eV along a, 4.20 eV along b and 4.67 eV along c.", "Up to 11 eV, the mean ε₂, smoothed by 0.1 eV, has a peak of 7.5 at 7.5 eV.", "The onsets share the error of HSE06's gap. In our tests on crystals other than halides to which it gave 4 to 6 eV, HSE06 missed 14 measured band gaps by 0.4 eV on average, nearly always too narrow, and 28 edges of absorption by as much, either way.", "The remaining notes are on the crystal's structure and ground state.", "The crystal lies 44 meV per atom above another structure of this formula, one from the Materials Project in space group P2_1/m."]}, "run_times": {"this_property": ["HSE06 single point with band energies (28 atoms, 8 k-points, bands at 6 k-points): 24 s on 32 vCPUs (AMD EPYC).", "r²SCAN+rVV10 single point with independent-particle optics (28 atoms, 24 k-points, 12-point k-mesh for the optics, 273 bands, k·p interpolation between the k-points): 57 s on 16 vCPUs (AMD EPYC).", "r²SCAN+rVV10 single point with independent-particle optics (28 atoms, 24 k-points, 1 k-point for the optics, 99 empty bands): 20 s on 16 vCPUs (AMD EPYC).", "Together these used 33 vCPU-minutes."]}}